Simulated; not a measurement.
{"formula": "NaCoBr3", "space_group": "Ama2", "property": "magnetic ground state among collinear orders", "method": {"name": "r²SCAN+U+rVV10 (U = 2.3 eV on Co)", "program": "dft", "known_error": "On oxides and halides with a U in our tests, it told rightly whether a magnet has a net moment or is an antiferromagnet in 158 of 184, missed measured ordered moments by 0.3 μB on average, and gave an order to 10 of 11 that really have none. Its competing phases and elements may have used any of our builds. Put on one zero, their energies agreed within 0.13 meV per atom in nine of ten, but about one magnetic run in fifty ended in another state."}, "notes": ["The moments are spins alone, and a site's is that within a sphere whose radius is about 0.4 of its atom's shortest bond.", "A label such as Br2 counts that element's sites, in the structure's order.", "In our tests on five chlorides and bromides, the gap in r²SCAN with a U was up to 1.5 eV too narrow."], "caution": "Some of these results are doubtful; see the notes after them.", "structure": {"cell": {"a": 4.045, "b": 22.389, "c": 6.701}, "sites": [["Na", "4b", 0.25, 0.1729, 0], ["Co", "4b", 0.25, 0.3819, 0.0633], ["Br", "4b", 0.25, 0.07, 0.7001], ["Br", "4b", 0.25, 0.2839, 0.2166], ["Br", "4b", 0.25, 0.3921, 0.7112]], "relaxed_in": "r²SCAN+U+rVV10 (U = 2.3 eV on Co)", "starting_structure": "a calculated one from the Alexandria database"}, "values": {"magnetic_order": "antiferromagnetic", "kind_of_order_is_decided_in_this_method": true, "net_moment_μB_per_formula_unit": 0.0, "site_moments_μB": {"Co": [2.59, -2.59], "Br2": [0.04, -0.04], "Br3": [0.04, -0.04]}, "list_of_orders": [{"order": "the ground state's order (spins opposed in all of the Co–Co pairs at 4.05 Å, half at 5.68 Å, none at 6.71 Å and half at 7.07 Å)", "energy_meV_per_magnetic_atom": -8.6}, {"order": "spins opposed in all of the Co–Co pairs at 4.05 Å, half at 5.68 Å, all at 6.71 Å and half at 7.07 Å", "energy_meV_per_magnetic_atom": -7.8}, {"order": "spins opposed in none of the Co–Co pairs at 4.05 Å, all at 5.68 Å, all at 6.71 Å and half at 7.07 Å", "energy_meV_per_magnetic_atom": -0.7}, {"order": "spins opposed in none of the Co–Co pairs at 4.05 Å, all at 5.68 Å, none at 6.71 Å and none at 7.07 Å", "energy_meV_per_magnetic_atom": -0.5}, {"order": "parallel spins", "energy_meV_per_magnetic_atom": 0}]}, "ground_state": {"method": "r²SCAN+U+rVV10", "program": "dft", "energy_above_hull_meV_per_atom": 58}, "notes_on_the_results": {"notes": ["By their coarse meshes of k-points, the list's energies can be several meV off.", "Spins are opposed in all of the Co–Co pairs at 4.04 Å and in half at 5.66 Å. The spins form (100) layers 2.0 Å apart, two up and two down.", "This is the lowest state found from 14 collinear starts. The list's distances and energies, per Co, are from rougher runs with fewer k-points, on the structure relaxed from parallel spins. With the two compared states relaxed and with the full k-points, this state lies 8.8 meV per Co below parallel spins. The list leaves out further states, from −0.4 up.", "The electrons with a U may settle in several states, and this is the lowest that a search found in this cell."]}}